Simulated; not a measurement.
{"formula": "BaEuSn", "space_group": "Pnma", "property": "Mössbauer parameters", "of": {"nucleus": "151Eu"}, "method": {"name": "r²SCAN", "program": "dft", "known_error": "In our tests its isomer shifts missed 26 measured ones by 1.3 mm/s on average, of a range of 14."}, "notes": ["The parameters are for atoms at rest. Velocities are for the γ ray of 21.54 keV. The coupling is eQVzz, for the ground level's tabulated quadrupole moment Q of +903 mb (Stone, IAEA, INDC(NDS)-0833, 2021).", "The isomer shift is against EuF₃, from the density at the nucleus by a straight line that is fitted to the measured shifts of 26 sites. It spreads the shifts of Eu(II) about half as widely again as they are measured. For Eu(III) it has held only in oxides and a fluoride. Beside Cl and Br, r²SCAN left that ion partly divalent, and its shift 4 mm/s too low. We haven't compared this nucleus's calculated couplings with measured ones.", "Spin–orbit coupling is left out, which can move the gradients at and beside Eu and Sn. In our tests it moved some heavy elements' by next to nothing, and Bi's in Bi₂Se₃ by over half.", "The gradients are those of the magnetic state, whose order, uneven filling of the orbitals or slight distortion can give a site a gradient or an asymmetry that the structure's symmetry forbids.", "The remaining notes are on the crystal's structure and ground state.", "r²SCAN puts Eu's filled 4f levels too high, which narrows the gap of a compound of divalent Eu or closes it, and its volume can be 5% too small.", "r²SCAN can choose the wrong magnetic order, or give one to a crystal that really has none."], "caution": "The crystal's structure or ground state is in some doubt; see the notes after the results.", "structure": {"cell": {"a": 8.934, "b": 5.384, "c": 9.937}, "sites": [["Ba", "4c", 0.0222, 0.25, 0.1813], ["Eu", "4c", 0.144, 0.25, 0.5755], ["Sn", "4c", 0.2697, 0.25, 0.8922]], "relaxed_in": "r²SCAN", "starting_structure": "a calculated one from the Alexandria database"}, "values": {"sites": {"Eu": {"isomer_shift_mm_per_s": -8.6, "quadrupole_coupling_mm_per_s": 3.66, "Vzz_1e21_V_per_m2": 2.92, "asymmetry": 0.08, "Vzz_axis": "towards a neighbouring Sn"}}}, "ground_state": {"method": "r²SCAN", "program": "dft", "energy_above_hull_meV_per_atom": 0, "magnetic_order": "antiferromagnetic"}, "notes_on_the_results": {"notes": ["No hyperfine field is given, since in our tests at Eu and Gd its contact part was 3 to 8 times the whole measured field.", "The remaining notes are on the crystal's structure and ground state.", "In r²SCAN, a gap as narrow as this crystal's is often half the real one, or less."]}, "run_times": {"this_property": ["r²SCAN single point with electric field gradients, 2 runs (12 atoms, spin-polarised): 83 s (200 k-points) and 87 s (400 k-points) on 16 vCPUs."]}}